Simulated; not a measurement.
{"formula": "Mg2TeS", "space_group": "I-42d", "property": "band gap under pressure", "method": {"name": "r²SCAN+rVV10, from cells of slightly less and more volume with the shape and atoms relaxed, at 0 K", "program": "dft", "known_error": "In our tests of r²SCAN on nine mostly stiff crystals without moments, the gap's dE/d ln V was on average 1.0 eV from the measured one and its dE/dP 7 meV per GPa, though a soft crystal's error per GPa can be many times that."}, "notes": ["The slopes leave out spin–orbit coupling, which can change them.", "The remaining notes are on the crystal's structure and ground state.", "The gap in r²SCAN+rVV10 is typically 20 to 30% too narrow, by our tests.", "With spin–orbit coupling a gap in r²SCAN+rVV10 is usually too narrow, so it needn't be nearer the real one than the gap without."], "caution": "Some of these results are doubtful; see the notes after them.", "values": {"gap_slope_with_pressure_meV_per_GPa": null, "gap_slope_with_log_volume_eV": null, "least_direct_gap_slope_with_log_volume_eV": null, "hydrostatic_bulk_modulus_GPa": 48.7}, "structure": {"cell": {"a": 6.052, "c": 11.97}, "sites": [["Mg", "8d", 0.2935, 0.25, 0.125], ["Te", "4a", 0, 0, 0], ["S", "4b", 0, 0, 0.5]], "relaxed_in": "r²SCAN+rVV10", "starting_structure": "a calculated one from the Alexandria database"}, "ground_state": {"method": "r²SCAN+rVV10", "program": "dft", "energy_above_hull_meV_per_atom": 55, "band_gap_eV": 3.11, "band_gap_with_spin_orbit_eV": 3.0, "magnetic_order": "none"}, "notes_on_the_results": {"notes": ["With 2% less and more volume (steps of 0.02 in ln V), and the shape and atoms relaxed, the pressure changes by +1.01 and −0.93 GPa, which is a bulk modulus of 48.7 GPa. Each 1% of volume changes a by 0.34% and c by 0.32%.", "The r²SCAN+rVV10 gap changes by +62 meV when squeezed and by −95 meV when stretched. Those make no single slope. The squeezed side alone gives a dE/d ln V of −3.10 eV and the stretched side −4.76, and neither counts as a result.", "The least direct gap changes by +71 meV when squeezed and by −95 meV when stretched. Those make no single slope. The squeezed side alone gives a dE/d ln V of −3.53 eV and the stretched side −4.76, and neither counts as a result.", "The remaining notes are on the crystal's structure and ground state.", "Learned potentials relaxed some other structures of this formula and put them higher, and DFT didn't calculate them, so one may still be lower."]}, "run_times": {"this_property": ["r²SCAN+rVV10 relaxation in a fixed cell, 5 runs (8 atoms, 200 k-points): from 6 s (2 steps) to 9 s (1 step) on 16 vCPUs (AMD EPYC), summing to 36 s.", "r²SCAN+rVV10 single point with band energies, 3 runs (8 atoms, 75 k-points): from 13 s (bands at 31 k-points) to 15 s (bands at 37 k-points) on 4 vCPUs (AMD EPYC), summing to 42 s.", "Together these used 12 vCPU-minutes."]}}